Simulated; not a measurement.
{"formula": "YRhIr2B", "space_group": "P4/mmm", "property": "electric field gradients and quadrupole couplings", "method": {"name": "r²SCAN", "program": "dft", "known_error": "These runs use's own PAW data, which differ from the ground state's."}, "notes": ["The gradients are for atoms at rest. Vzz is the tensor's principal value of largest size. A coupling is the size of eQVzz/h, for the isotope's tabulated quadrupole moment Q (Stone, IAEA, INDC(NDS)-0833, 2021).", "Spin–orbit coupling is left out, which can move the gradients at and beside Ir. In our tests it moved some heavy elements' by next to nothing, and Bi's in Bi₂Se₃ by over half."], "caution": "Some of these results are doubtful; see the notes after them.", "structure": {"cell": {"a": 4.178, "c": 4.22}, "sites": [["Y", "1a", 0, 0, 0], ["Rh", "1c", 0.5, 0.5, 0], ["Ir", "2e", 0, 0.5, 0.5], ["B", "1d", 0.5, 0.5, 0.5]], "relaxed_in": "r²SCAN", "starting_structure": "a calculated one from the Alexandria database"}, "values": {"sites": {"Y": {"Vzz_1e21_V_per_m2": -2.04, "asymmetry": 0.0}, "Rh": {"Vzz_1e21_V_per_m2": -0.85, "asymmetry": 0.0}, "Ir": {"Vzz_1e21_V_per_m2": -14.8, "asymmetry": 0.35, "Vzz_axis": "at right angles to c (towards a neighbouring B)", "isotope": "191Ir", "quadrupole_coupling_size_MHz": 293, "highest_NQR_line_MHz": 149}, "B": {"Vzz_1e21_V_per_m2": 0.35, "asymmetry": 0.0, "isotope": "11B", "quadrupole_coupling_size_MHz": 0.343, "highest_NQR_line_MHz": 0.171}}}, "ground_state": {"method": "r²SCAN", "program": "dft", "energy_above_hull_meV_per_atom": 10, "magnetic_order": "none"}, "notes_on_the_results": {"notes": ["By Löwdin's projections in the DFT code, Ir's d orbitals hold 7.97 electrons, and dxy + dx²−y² − (dxz + dyz)/2 − dz² is +0.42, with z along the axis of Vzz. These counts move charge from anions to cations, so they compare only between sites with like neighbours, and to about 0.03 electron. A positive imbalance makes Vzz more positive, but uneven p orbitals, which aren't counted, often outweigh it.", "The gradient at Ir is less sure than the known error says.", "At Y, Rh and B, a coarser mesh of k-points may change the gradient by up to a quarter, or by 0.04 × 10²¹ V/m² where it is small."]}, "run_times": {"this_property": ["r²SCAN single point with electric field gradients (5 atoms, 5,096 k-points): 72 s on 4 vCPUs (Intel Xeon).", "r²SCAN single point with electric field gradients on a coarser k-mesh as a check (5 atoms, 2,420 k-points): 30 s on 4 vCPUs (Intel Xeon).", "r²SCAN single point (5 atoms, 1,152 k-points): 11 s on 4 vCPUs (AMD EPYC).", "Together these used 7.5 vCPU-minutes."]}}